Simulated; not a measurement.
{"formula": "FrGa3Cl8", "space_group": "C2/m", "property": "electric field gradients and quadrupole couplings", "method": {"name": "r²SCAN+rVV10", "program": "dft", "known_error": "In our tests on 74 crystals, 83 quadrupole couplings of various elements lay typically 10% from the measured ones, and within 25% four times in five, though small ones can be far off."}, "notes": ["The gradients are for atoms at rest. Vzz is the tensor's principal value of largest size. A coupling is the size of eQVzz/h, for the isotope's tabulated quadrupole moment Q (Stone, IAEA, INDC(NDS)-0833, 2021). A site's number counts its element's sites in the structure's order.", "We haven't compared a gradient at Fr with measurement, so the known error doesn't cover it.", "The values leave out spin–orbit coupling.", "The remaining notes are on the crystal's structure and ground state.", "Nearly all the compounds of Fr from which the hull is built are copies of like elements' compounds, so a missing competing phase is likelier than usual.", "The gap of a halide in r²SCAN+rVV10 is typically 25 to 35% too narrow, by our tests."], "caution": "Some of these results are doubtful; see the notes after them.", "structure": {"cell": {"a": 9.952, "b": 7.169, "c": 10.629, "beta": 96.63}, "sites": [["Fr", "2a", 0, 0, 0], ["Ga", "2c", 0, 0, 0.5], ["Ga", "4i", 0.4406, 0, 0.7246], ["Cl", "4i", 0.308, 0, 0.5474], ["Cl", "4i", 0.342, 0, 0.8982], ["Cl", "8j", 0.0711, 0.2534, 0.7295]], "relaxed_in": "r²SCAN+rVV10", "starting_structure": "a guess, made by putting other elements into another crystal's structure, with its cell estimated from like compounds, by learned potentials and a fit to DFT's volumes"}, "values": {"sites": {"Fr": {"Vzz_1e21_V_per_m2": 17.8, "asymmetry": 0.98}, "Ga1": {"Vzz_1e21_V_per_m2": -1.68, "asymmetry": 0.33, "isotope": "69Ga", "quadrupole_coupling_size_MHz": 6.95, "highest_NQR_line_MHz": 3.54}, "Ga2": {"Vzz_1e21_V_per_m2": -1.52, "asymmetry": 0.29, "isotope": "69Ga", "quadrupole_coupling_size_MHz": 6.29, "highest_NQR_line_MHz": 3.19}, "Cl1": {"Vzz_1e21_V_per_m2": 18.2, "asymmetry": 0.14, "Vzz_axis": "towards a neighbouring Ga", "isotope": "35Cl", "quadrupole_coupling_size_MHz": 36.0, "highest_NQR_line_MHz": 18.1}, "Cl2": {"Vzz_1e21_V_per_m2": 17.9, "asymmetry": 0.12, "Vzz_axis": "towards a neighbouring Ga", "isotope": "35Cl", "quadrupole_coupling_size_MHz": 35.3, "highest_NQR_line_MHz": 17.7}, "Cl3": {"Vzz_1e21_V_per_m2": 15.7, "asymmetry": 0.19, "Vzz_axis": "towards a neighbouring Ga", "isotope": "35Cl", "quadrupole_coupling_size_MHz": 31.0, "highest_NQR_line_MHz": 15.6}}}, "ground_state": {"method": "r²SCAN+rVV10", "program": "dft", "energy_above_hull_meV_per_atom": 49, "magnetic_order": "none"}, "notes_on_the_results": {"notes": ["By Löwdin's projections, Cl1's p orbital along the axis of Vzz holds 1.60 electrons, and the two across it 1.90 each on average; Cl2's p orbital along the axis of Vzz holds 1.63 electrons, and the two across it 1.92 each on average; Cl3's p orbital along the axis of Vzz holds 1.63 electrons, and the two across it 1.90 each on average. These counts move charge from anions to cations, so they compare only between sites with like neighbours, and to about 0.03 electron. In our tests such counts followed large changes of a gradient, but not always those of about 10%.", "Where the asymmetry is near 1, Vzz's sign and axis say little."]}, "run_times": {"this_property": ["r²SCAN+rVV10 single point with electric field gradients (12 atoms, 108 k-points): 17 s on 16 vCPUs (Intel Xeon).", "r²SCAN+rVV10 single point (12 atoms, 108 k-points): 12 s on 16 vCPUs (AMD EPYC).", "Together these used 7.7 vCPU-minutes."]}}